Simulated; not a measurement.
{"formula": "ScIrZn2", "space_group": "I4/mmm", "property": "plasma frequency and Fermi velocity", "method": {"name": "r²SCAN", "program": "The DFT code and BoltzTraP2 26.3.1", "known_error": "In our tests on 28 metals, its plasma frequencies missed the measured ones by 13% in the median and were mostly too high, most of all in the magnets Fe and FeSn, at 1.7 and 2.6 times the measured."}, "notes": ["BoltzTraP2 interpolated the bands from 301 irreducible k-points. The sums over the Fermi surface are at 300 K, without spin–orbit coupling. The plasma frequency is Drude's, unscreened. All electrons are taken to have one mean free path λ, which isn't calculated. Correlations that make electrons heavier are left out."], "structure": {"cell": {"a": 3.921, "c": 7.877}, "sites": [["Sc", "2a", 0, 0, 0], ["Ir", "2b", 0, 0, 0.5], ["Zn", "4d", 0, 0.5, 0.25]], "relaxed_in": "r²SCAN", "starting_structure": "a calculated one from the Alexandria database"}, "values": {"plasma_frequency_eV": 5.54, "rms_fermi_velocity_1e5_m_per_s": 7.57, "resistivity_times_mean_free_path_1e-16_ohm_m2": 12.6, "lowest_plasma_frequency_eV": 4.6, "highest_plasma_frequency_eV": 5.95, "resistivity_times_mean_free_path_along_best_axis_1e-16_ohm_m2": 10.9, "resistivity_times_mean_free_path_along_worst_axis_1e-16_ohm_m2": 17.8}, "ground_state": {"method": "r²SCAN", "program": "dft", "energy_above_hull_meV_per_atom": 74, "magnetic_order": "none"}, "notes_on_the_results": {"notes": ["The plasma frequency is 5.95 eV in the ab plane and 4.60 along c, with a root mean square of 5.54. On their own k-mesh, these sums have 0.31 states per eV and atom at the Fermi level.", "The resistivity times λ is 10.9 × 10⁻¹⁶ Ω m² in the ab plane and 17.8 along c, with a harmonic mean of 12.6."]}, "run_times": {"this_property": ["r²SCAN single point with band energies, 3 runs (4 atoms, 800 k-points): from 9 s (bands at 114 k-points) to 12 s (bands at 320 k-points) on 4 vCPUs (AMD EPYC), summing to 31 s.", "BoltzTraP2, band interpolation and Boltzmann transport, 2 runs (4 atoms, 3 bands): 8 s (114 irreducible k-points) and 8 s (301 irreducible k-points) on 4 vCPUs (AMD EPYC).", "Together these used 3.1 vCPU-minutes."]}}